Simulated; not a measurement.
{"material": "amorphous Nb₇₈Ta₁₅Ti₇ oxide", "nominal_atomic_percent": {"Nb": 22.51, "O": 71.14, "Ta": 4.33, "Ti": 2.02}, "how_its_cells_were_made": "The learned potential PET-MAD-S 1.6 cooled 6 melts of about 98 atoms (starting temperature 3200 to 3800 K) at 70 to 84 K/ps, with its pressure corrected to DFT's, to 45% of their starting temperature, and then to 300 K in a few ps. VASP, in r²SCAN+rVV10 without spin, then relaxed each glass's atoms and volume at 0 K. Springs kept the hot anions from pairing. So fast a quench leaves more disorder than a real glass has, and the composition may really crystallise or unmix.", "cells": 6, "density": {"method": "The volume that VASP's r²SCAN+rVV10 gave after the learned potential's quench.", "known_error": "It was 4% from the measured density (root mean square) in 45 oxide glasses and dense films.", "g_per_cm3": 4.71}, "thermal_conductivity": {"method": "Calculated by the harmonic theory of Allen and Feldman, in r²SCAN+rVV10 without spin, by our plane-wave PAW DFT code. That relaxed each cell's atoms again at its volume, to 0.003 eV/Å, and found its force constants by perturbation theory, at 500 eV and Γ. They were interpolated to 4×4×4 wavevectors, with the long-ranged forces of the Born charges. A mode's diffusivity sums its couplings to the others by the heat flux, and we gave that sum's delta function a Gaussian's standard deviation of 1.1 to 1.2 meV, which is four spacings of the lower half of the modes. The modes have Bose–Einstein statistics, and the structure is frozen at every temperature. Anharmonicity, the long free paths of sound waves, any electrons' heat and a film's interfaces are left out.", "known_error": "It usually reads low, and it failed its check on films. For about 55 bulk oxide glasses at room temperature, it gave a median 0.8 of the measured value, and 0.65 to 1.1 for eight in ten. About a quarter of those were measured as diffusivities, which we multiplied by our own heat capacities. For 19 oxide and nitride films the median was 0.8 too, but that range was 0.5 to 1.6, and it predicted the changes between one laboratory's films no better than assuming none. In–Zn and In–Ga–Zn oxides read 0.45 to 0.75, and no oxide of Hf or Zr could be checked. Other temperatures are nearly unchecked, and the cold values can be much lower still, as Si₃N₄'s was at 100 K.", "numerical_tests": "In tests on three to fourteen oxide cells each, other k-points, a higher cutoff or HSE06 moved the value at 300 K by under 2%. Twice the atoms moved Al₂O₃'s by 2%, and SiO₂'s by −1 ± 8%. VASP's force constants, with our own sum, agreed within 3% in two cells.", "cautions": ["Some of these results are doubtful; see the notes after them."], "at_300_k_w_per_m_k": 0.743, "its_standard_error_over_the_cells": 0.01, "by_cell_at_300_k_w_per_m_k": {"1": 0.72, "2": 0.706, "3": 0.779, "4": 0.748, "5": 0.713, "6": 0.793}, "thermal_diffusivity_at_300_k_mm2_per_s": 0.351, "by_temperature_w_per_m_k": {"100 K": 0.387, "150 K": 0.527, "200 K": 0.624, "250 K": 0.693, "300 K": 0.743, "400 K": 0.809, "500 K": 0.847, "600 K": 0.87}, "notes_on_the_results": {"cautions": ["In cells 1, 2 and 4, some interpolated modes away from Γ are imaginary, and are left out."]}}, "minimum_thermal_conductivity": {"method": "Cahill and Pohl's formula, for comparison, with the speeds of sound from Voigt's averages of VASP's r²SCAN+rVV10 elastic constants. For those a learned potential proposed how the ions follow a strain.", "known_error": "For about 75 oxides and nitrides, the value at 300 K was a median 1.0 times the measured one, and 0.7 to 1.6 for eight in ten. Such cells' Young's moduli average about a fifth under the measured ones, so the speeds are probably a tenth low.", "longitudinal_and_transverse_speeds_km_per_s": [4.47, 2.54], "at_300_k_w_per_m_k": 0.82, "at_high_temperature_w_per_m_k": 0.89}, "thermodynamics": {"method": "Our harmonic sums over the same r²SCAN+rVV10 modes of our DFT code, at constant volume.", "known_error": "They weren't checked against measurements. They leave out anharmonicity, expansion, the glass transition and the configurational entropy.", "heat_capacity_j_per_g_k": {"100 K": 0.187, "150 K": 0.281, "200 K": 0.354, "250 K": 0.409, "300 K": 0.449, "400 K": 0.503, "500 K": 0.535, "600 K": 0.554}, "vibrational_entropy_at_300_k_j_per_k_and_mole_of_atoms": 19.5, "zero_point_energy_mev_per_atom": 71.7}, "vibrations": {"method": "Our sums over the same harmonic r²SCAN+rVV10 modes and Allen–Feldman diffusivities of our DFT code, with the cells pooled. A participation ratio is 1 where all atoms share a mode's energy equally.", "known_error": "They weren't checked against measurements. In four cells of various glasses, VASP's wavenumbers agreed within about 5 cm⁻¹ (root mean square). So small a cell describes the lowest band poorly, and overstates a localised mode's participation ratio.", "columns": ["per cent of the modes", "their mean diffusivity in mm²/s", "per cent of the conductivity at 300 K", "their mean participation ratio at Γ", "per cent of the infrared intensity at Γ, by the Born charges of every cell"], "by_wavenumber_per_cm": {"0 to 100": [9.0, 0.617, 21.2, 0.3, 1.0], "100 to 200": [17.5, 0.412, 26.6, 0.42, 6.0], "200 to 300": [18.1, 0.351, 21.7, 0.44, 13.3], "300 to 400": [14.4, 0.281, 12.5, 0.39, 12.5], "400 to 500": [12.3, 0.211, 6.9, 0.3, 13.0], "500 to 600": [8.2, 0.218, 4.0, 0.22, 20.6], "600 to 700": [8.5, 0.241, 3.8, 0.23, 23.9], "700 to 800": [3.1, 0.179, 0.8, 0.19, 5.0], "800 to 900": [4.3, 0.36, 1.7, 0.23, 3.1], "900 to 1000": [4.4, 0.199, 0.8, 0.15, 1.6], "1000 to 1100": [0.1, 0.016, 0.0, 0.05, 0.0]}}, "dielectric_response": {"method": "Perturbation theory in r²SCAN+rVV10 by our DFT code, on a shifted 2×2×2 mesh, with the ions' part from the harmonic modes at Γ. One soft mode can dominate that part in a cell, so these are medians over every cell.", "known_error": "These weren't themselves checked against measurements. In 356 oxide cells both constants were a median 2% above those of a method in VASP, whose static constant erred by about 25% against measured oxides. That one was 1.6 to 1.8 times too high for five of nine films with much La or Zr, and only 0.4 to 0.6 of the four highest measured constants, those of Nb₂O₅, SrTa₂O₆, LaLuO₃ and a bismuth borate.", "electronic_dielectric_constant": 4.55, "static_dielectric_constant": 26.0, "mean_born_charges_e": {"Nb": 6.32, "O": -2.54, "Ta": 6.34, "Ti": 5.48}}, "run_times": ["r²SCAN+rVV10 relaxation, perturbation theory with a field and Allen–Feldman sums in our DFT code, 6 runs (97 to 104 atoms): 379 to 671 s each on 16 vCPUs (AMD EPYC)."]}